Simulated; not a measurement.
{"step": "Al(CH3)3* → Al(CH3)2* + CH3*", "covered_by": "F*, 14 in the cell, or 13.0 a nm²", "face": "RuAl(100)", "about": "Part of a network of reactions for the thermal atomic layer deposition of RuAl on itself. The slab was cut from the crystal at rev-vdW-DF2's lattice (a = 2.993 Å), and is 8.8 Å thick, with its lowest 57% of atoms held and Al outermost. In rev-vdW-DF2 it had the lowest surface energy of 8 endings of 5 low-index faces that aren't polar, each in its smallest cell, at chemical potentials midway between those of the film's equilibria with its two neighbouring solids. In rev-vdW-DF2's tests of this slab with Cl, CO and an adatom, a finer k-mesh than the energies' moved an energy of adsorption by up to 0.02 eV (0.9%), a wider cell (where the site was the same) by 0.02 eV (0.9%), and more held layers by 0.02 eV (1.2%), where the percentages are of those energies' mean size.", "method": "Plane-wave PAW DFT in our DFT code. rev-vdW-DF2 made the structures and vibrations, from starts that learned potentials proposed, and r²SCAN+rVV10, optB88-vdW and RPBE are single points on those structures. optB88-vdW is close kin to rev-vdW-DF2, so their agreement shows little. RPBE has no dispersion, so it binds large fragments too weakly, to the slab and to each other. A star marks what is adsorbed. Energies are electronic, with no zero-point energy unless they say so. PET-MAD ran with D3 dispersion. The slab is Al48Ru36, with its lowest 48 atoms held, in a cell of 1.07 nm² by 27.5 Å, with a dipole correction. Its k-mesh is 2×2 shifted for structures and 3×3 for energies, which are extrapolated from a Gaussian smearing of 0.2 eV. Each energy had a search for lower electronic states. rev-vdW-DF2's also tested for a magnet, and the other methods have spin only where it found one. In a bond or a structure the slab's atoms are marked (s) and the layer's (l), and z is from the slab's highest atom under the layer alone. Atoms count as bonded within 1.22 times the sum of their covalent radii plus 0.1 Å, and hollows of different stacking aren't told apart. Wavenumbers are with the slab held still, so by the reduced mass the stretch of a bond to one of its atoms is too low, by up to about half where that atom is much the lighter. The layer is held still too, so the stretch of a heavy atom's bond to one of its light atoms can be several times too low. The layer's copies are spectators, and whatever the equation names is added to them. Every structure has that same count, which stay whole on the slab but are arranged anew, and its energy is taken against the layer alone, as its own search arranged it, which needn't be the lowest way. What is added can squeeze the spectators into the rest of a small cell, which can cost more than on a wide face at this coverage. Only a metal atom that is added, bare or in a complex, may bond to spectators, and not if one of its ligands is their like. Any other bond to one counts as another species, and so as another step. Whether such a layer would form, or last at a process's temperature, isn't tested here. Each reactant and product is at its lowest found, in a cell of its own with the whole layer. But Al(CH3)3* was sought by landing the free molecule, so a lower form may lie behind a barrier. A path may pass through such a form, and the values still count from the given one.", "the_layer_alone_in_rev-vdW-DF2": {"copies_by_their_bonds": {"F to 2 Al": 10, "F to 1 Al": 4}, "it_rebuilds_the_face": "It moves atoms of the slab by up to about 1.0 Å."}, "search": "The learned potential PET-MAD began 18 scans and 40 guesses with the bonds half made, tried tops in 96 further arrangements of the spectators, and refined the lowest. DFT tried 2 of its lowest paths, and a lower one may exist. Moves between sites, of the spectators too, are taken to be faster than the step.", "known_errors": ["Against 15 barriers of small molecules on Ru, Rh, Ir and NiAl, derived from measurements (three are those of functionals that match molecular beams, one of them RPBE), the mean absolute error was 0.41 eV (46% of the mean size) in rev-vdW-DF2, 0.50 (55%) in r²SCAN+rVV10, 0.35 (39%) in optB88-vdW and 0.16 (18%) in RPBE. On average rev-vdW-DF2 put the 7 from the gas 0.56 eV (77%) too low, the 5 splittings on the surface 0.29 eV (31%) too low and the 3 recombinations 0.28 eV (22%) too high. In rev-vdW-DF2, 29 differences between them of over 0.2 eV (0.87 on average) were 58% off, and 86% had the right sign. So rev-vdW-DF2 missed our pass mark (0.2 eV and 25%, with differences under 50% off and 85% right in sign). RPBE met it. Trends between faces are barely tested. No measured case had a halogen, a precursor or a large ligand, or was on Mo or a silicide.", "In all 26 whole reactions that were checked against tabulated enthalpies (of metal halides, carbonyls and RuO₄), all four methods put the way from the gaseous precursor to the film too far uphill, by a mean 1.6 to 1.9 eV a molecule (47% to 57% of the mean size). Their spread doesn't show this error, and how it's shared among the steps is unknown.", "That check is of clean faces. Among spectators only two values were checked, water's binding among O on Ru and CO's barrier to burning among O on Rh (with 0.44 of a layer, against the measured 0.5), and the mean absolute error was 0.18 eV (20% of the mean size) in rev-vdW-DF2, 0.33 (37%) in r²SCAN+rVV10, 0.18 (21%) in optB88-vdW and 0.27 (30%) in RPBE. These are too few for a pass.", "A lower arrangement may exist. A fragment that is no step's reactant has seldom had such a start.", "Of 161 random states and tops on covered faces, a search twice as long from another seed found one lower by over 0.1 eV for 29 (18%), by 1.12 eV at most, and only a higher one for 25. It found one for 1 of the 2 that had none.", "In 14 random cases with no spin in the narrower cells, VASP's r²SCAN+rVV10 gave the saddles' heights over their two ends within 0.008 eV of this program's on average (1.0% of their mean size), and 0.04 eV at worst."], "outcome": "The top is a saddle that was converged on DFT's forces, with a negative curvature along its mode. DFT relaxations from its two sides gave the structures before and after it. Those could stop at 0.05 eV/Å, so either may be a shelf and no true minimum. The Al–C distance is already 2.58 Å in the minimum before this saddle, which is past what counts as a bond. ", "top_above_the_reactants_eV": {"covered": {"rev-vdW-DF2": 0.22, "r²SCAN+rVV10": 0.2, "optB88-vdW": 0.2, "RPBE": 0.2, "range": "0.02 eV, 10% of their mean size (0.02 eV without RPBE)"}, "clean": {"rev-vdW-DF2": 0.95, "r²SCAN+rVV10": 1.13, "optB88-vdW": 0.91, "RPBE": 0.85}}, "top_above_the_free_molecule_eV": {"covered": {"rev-vdW-DF2": -0.94, "r²SCAN+rVV10": -1.14, "optB88-vdW": -1.09, "RPBE": 0.31, "range": "1.45 eV, 167% of their mean size (0.20 eV without RPBE)", "signs": "differ, but only by RPBE's"}, "clean": {"rev-vdW-DF2": -0.54, "r²SCAN+rVV10": -0.58, "optB88-vdW": -0.56, "RPBE": 0.3}}, "top_above_the_products_eV": {"covered": {"rev-vdW-DF2": 1.11, "r²SCAN+rVV10": 1.2, "optB88-vdW": 1.11, "RPBE": 1.01, "range": "0.19 eV, 17% of their mean size (0.09 eV without RPBE)"}, "clean": {"rev-vdW-DF2": 0.51, "r²SCAN+rVV10": 0.49, "optB88-vdW": 0.54, "RPBE": 0.61}}, "reaction_energy_eV": {"covered": {"rev-vdW-DF2": -0.88, "r²SCAN+rVV10": -1.01, "optB88-vdW": -0.92, "RPBE": -0.8, "range": "0.21 eV, 23% of their mean size (0.13 eV without RPBE)", "signs": "agree"}, "clean": {"rev-vdW-DF2": 0.43, "r²SCAN+rVV10": 0.63, "optB88-vdW": 0.37, "RPBE": 0.24}}, "rise_of_the_top_from_the_clean_face_eV": {"rev-vdW-DF2": -0.4, "r²SCAN+rVV10": -0.56, "optB88-vdW": -0.52, "RPBE": 0.01, "range": "0.57 eV, 153% of their mean size (0.16 eV without RPBE)", "signs": "too near zero to tell"}, "rates": {"about": "By transition-state theory, at kT/h over the highest in free energy of the top and the two sides, with no tunnelling, diffusion or count of equivalent paths. Where two fragments meet, a constant is per site, and is to be multiplied by both coverages. The adsorbate's atoms vibrate harmonically on a rigid slab, with imaginary modes and those under 50 cm⁻¹ raised to that, which understates the entropy of what is loosely bound. They leave out the layer's own vibrations and the entropy of its arrangements.", "°C": [200, 300, 400], "forward": {"rev-vdW-DF2_zero_point_change_to_the_top_eV": 0.0, "rev-vdW-DF2_prefactor_over_the_top_at_300_°C_per_s": "1.3e+12", "log10_rate_constant_per_s": {"rev-vdW-DF2": [9.7, 10.2, 10.4], "r²SCAN+rVV10": [10.0, 10.4, 10.6], "optB88-vdW": [10.0, 10.4, 10.6], "RPBE": [10.0, 10.3, 10.6], "range": [0.3, 0.2, 0.2], "range_without_RPBE": [0.3, 0.2, 0.2]}}, "backward": {"rev-vdW-DF2_zero_point_change_to_the_top_eV": -0.02, "rev-vdW-DF2_prefactor_over_the_top_at_300_°C_per_s": "1.0e+13", "log10_rate_constant_per_s": {"rev-vdW-DF2": [1.4, 3.5, 4.9], "r²SCAN+rVV10": [0.4, 2.6, 4.2], "optB88-vdW": [1.3, 3.4, 4.9], "RPBE": [2.5, 4.4, 5.7], "range": [2.1, 1.8, 1.5], "range_without_RPBE": [1.0, 0.9, 0.7]}}, "from_the_gas": {"about": "Of an ideal gas that is trapped at every collision, and then either leaves or takes this step, on 15 sites a nm². It assumes a free way to where the path begins, which may be a ready hole in the layer, so the real chance may be orders of magnitude lower.", "collisions_per_site_and_s_at_10_Pa": [9500.0, 8600.0, 8000.0], "log10_chance_per_collision_if_the_way_in_is_free": {"rev-vdW-DF2": [0.0, 0.0, -0.1], "r²SCAN+rVV10": [0.0, 0.0, 0.0], "optB88-vdW": [0.0, 0.0, 0.0], "RPBE": [-10.2, -9.4, -8.8], "range": [10.2, 9.4, 8.8], "range_without_RPBE": [0.0, 0.0, 0.1]}}}, "in_rev-vdW-DF2": {"apart": {"Al(CH3)3*": "C to 1 Al; Al to a spectator's F", "Al(CH3)2*": "no bond to the slab; Al to a spectator's F (×2)", "CH3*": "C to 1 Al"}, "along_the_path": {"before": {"eV_against_the_top_on_the_structures_mesh": -0.06, "parting_Al1–C2_Å": 2.58, "bonded": "C to 1 Al; Al to a spectator's F"}, "top": {"eV_against_the_top_on_the_structures_mesh": 0.0, "parting_Al1–C2_Å": 3.19, "bonded": "C to 1 Al; Al to a spectator's F"}, "after": {"eV_against_the_top_on_the_structures_mesh": -0.77, "parting_Al1–C2_Å": 4.06, "bonded": "C to 1 Al; Al to a spectator's F (×2)"}}, "at_the_top": {"bonds_to_the_slab_Å": {"C2–Al(s)": [2.01]}, "own_bonds_Å": {"Al1–C6": 1.93, "Al1–C10": 1.94}, "bader_charge_e": 0.25, "bader_charges_e": {"Al1": 2.3, "C2": -0.71, "C6": -0.77, "C10": -0.75}, "work_function_eV": {"the_layer_alone": 6.66, "with_it": 5.26}, "wavenumbers_cm-1": "44i 57 58 106 110 140 155 161 174 189 248 335 452 580 591 630 634 669 694 731 742 1122 1193 1195 1391 1399 1400 1403 1412 1416 2920 2934 2939 3003 3003 3006 3021 3024 3056", "to_the_nearest_spectators_Å": ["Al1–F(l) 1.77", "H3–F(l) 2.29", "H5–F(l) 2.41"], "structure_Å": "Al1 0.00 0.00 2.70; C2 2.37 1.61 1.31; H3 1.46 2.11 1.67; H4 3.23 2.15 1.72; H5 2.44 0.57 1.67; C6 -0.79 1.58 3.49; H7 -1.80 1.32 3.86; H8 -0.89 2.40 2.77; H9 -0.20 1.91 4.35; C10 0.70 -1.63 3.50; H11 0.49 -1.69 4.57; H12 1.79 -1.70 3.36; H13 0.26 -2.52 3.01; Al(s) 2.31 1.65 -0.71; F(l) 0.06 -0.22 0.94; F(l) -0.20 3.46 0.86; F(l) 4.01 -1.05 0.81"}}, "notes": ["Al(CH3)3* is bound differently on the clean face (Al to 4 Al and 1 Ru; C to 1 Al (×2)), so the two faces' values are of unlike states.", "Al(CH3)2* is bound differently on the clean face (Al to 4 Al and 1 Ru; C to 1 Al), so the two faces' values are of unlike states.", "The two faces' tops are bound in unlike ways, so their difference includes a change of path.", "In RPBE the reactant lies above the free molecule at this structure, so barriers and rates from that state mean little there."], "doubts": ["The barrier to getting through the layer from the gas has no estimate here, and may be what limits this step."], "notes_on_the_results": {"doubts": ["Al(CH3)3*, with the layer, moves an atom of the slab by about 0.91 Å, so it doesn't simply lie on the face as that was cut.", "Al(CH3)2*, with the layer, moves an atom of the slab by about 0.92 Å, so it doesn't simply lie on the face as that was cut.", "CH3*, with the layer, moves an atom of the slab by about 0.96 Å, so it doesn't simply lie on the face as that was cut.", "The top, with the layer, moves an atom of the slab by about 0.96 Å, so it doesn't simply lie on the face as that was cut."]}, "run_times": ["a search for a fragment's layers with the learned potential PET-MAD (109 atoms): 2,915 s on 16 vCPUs (AMD EPYC).", "anneals by molecular dynamics, and relaxations with a learned potential, and not DFT (98 atoms): 119 s on one shared H100.", "relaxations with a learned potential, and not DFT (98 atoms): 1 s on one shared H100.", "rev-vdW-DF2 relaxation of a slab in our DFT code, 5 runs (98 atoms): 69 to 86 s each on 16 vCPUs (AMD EPYC).", "rev-vdW-DF2 single point on a slab in our DFT code, with a search for lower electronic states, 4 runs (98 to 111 atoms): 65 to 922 s each on 16 vCPUs (AMD EPYC, Intel Xeon).", "a search for a fragment's poses with the learned potential PET-MAD (97 atoms): 335 s on 16 vCPUs (AMD EPYC).", "a search for a step's saddles with the learned potential PET-MAD, 2 runs (97 to 111 atoms): 1,321 to 2,805 s each on 16 vCPUs (AMD EPYC).", "a search for a fragment's poses among spectators with the learned potential PET-MAD (111 atoms): 875 s on 16 vCPUs (AMD EPYC).", "rev-vdW-DF2 search for a saddle and its ends in our DFT code, with the learned potential PET-MAD choosing the steps, 3 runs (111 atoms): 459 to 2,267 s each on 16 vCPUs (AMD EPYC, Intel Xeon).", "r²SCAN+rVV10 single point on a slab in our DFT code, with a search for lower electronic states, 2 runs (98 to 111 atoms): 108 to 398 s each on 16 vCPUs (AMD EPYC, Intel Xeon).", "optB88-vdW single point on a slab in our DFT code, with a search for lower electronic states, 2 runs (98 to 111 atoms): 55 to 172 s each on 16 vCPUs (AMD EPYC, Intel Xeon).", "RPBE single point on a slab in our DFT code, with a search for lower electronic states, 2 runs (98 to 111 atoms): 24 to 35 s each on 16 vCPUs (AMD EPYC).", "rev-vdW-DF2 force constants of an adsorbate by finite differences in our DFT code, 3 runs (111 atoms): 516 to 938 s each on 16 vCPUs (Intel Xeon)."]}